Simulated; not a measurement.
{"formula": "Cr2Pt9Zn", "space_group": "P4/mmm", "property": "relaxed structure and formation energy", "method": {"name": "r²SCAN", "program": "our DFT code", "known_error": "On magnetic metals in our tests, it missed measured formation enthalpies by 0.08 eV per atom and volumes by 2% on average. Its competing phases and elements may have used any of our builds. Put on one zero, their energies agreed within 0.13 meV per atom in nine of ten, but about one magnetic run in fifty ended in another state."}, "notes": ["A learned potential took the relaxation's first steps, and DFT finished it. No distortion of lower symmetry was looked for, except any that an order of spins or orbitals brings, so the crystal may be unstable against one.", "The values with spin–orbit coupling rest on a further run, with no atom moved and the spins started along c. All the others leave it out. In our tests on six compounds, our DFT code and VASP differed by 0.01 eV per atom on average in the coupling's effect on the formation energy.", "The hull is built from a list of measured and predicted phases of these elements, in the same method. Most of those were relaxed by a learned potential and then loosely by DFT, which in a few left the potential's cell as it was.", "In our tests the cohesive energies of 22 transition metals missed by 0.4 eV per atom on average, and a compound carries its elements' errors in proportion.", "The states at the Fermi level are averaged over about 0.1 eV.", "A label such as Pt1 counts that element's sites, in the structure's order.", "The formation energy is relative to antiferromagnetic bcc Cr, fcc Pt and hcp Zn.", "Our list of phases has no other structure of this formula, so none was compared.", "r²SCAN puts the magnetic metals Cr, Fe and Co too low in energy beside many of their compounds, so one that has been made can seem unstable, most of all where that element is among its competing phases. In our tests, the formation energies of CoSb, Co₂P, Zr₂Co, HfCo₂, FeGe, FeSi and Cr₃Si lay about 0.1 to 0.2 eV per atom above measured ones, but those of Pt's alloys with Cr or Fe (CrPt₃, FePt, FePt₃ and Fe₃Pt) lay about as far below.", "r²SCAN can give a metal moments that are too large, or that the real one lacks, and can choose the wrong order."], "caution": "Some of these results are doubtful; see the notes after them.", "structure": {"cell": {"a": 3.9, "c": 11.67}, "sites": [["Cr", "2g", 0, 0, 0.3331], ["Pt", "1c", 0.5, 0.5, 0], ["Pt", "2e", 0, 0.5, 0.5], ["Pt", "2h", 0.5, 0.5, 0.3331], ["Pt", "4i", 0, 0.5, 0.1672], ["Zn", "1a", 0, 0, 0]], "relaxed_in": "r²SCAN", "before_relaxation": {"source": "a calculated one from the Alexandria database", "space_group": "P4/mmm", "cell": {"a": 3.916, "c": 11.78}, "sites": [["Cr", "2g", 0, 0, 0.3336], ["Pt", "1c", 0.5, 0.5, 0], ["Pt", "2e", 0, 0.5, 0.5], ["Pt", "2h", 0.5, 0.5, 0.3336], ["Pt", "4i", 0, 0.5, 0.1692], ["Zn", "1a", 0, 0, 0]]}}, "values": {"formation_energy_eV_per_atom": -0.356, "energy_above_hull_meV_per_atom": 0, "cohesive_energy_eV_per_atom": 5.32, "band_gap_eV": 0.0, "states_at_fermi_level_per_eV_per_atom": 0.95, "unenhanced_sommerfeld_coefficient_mJ_per_K2_per_mol_of_atoms": 2.23, "density_g_per_cm3": 18.01, "volume_Å3_per_atom": 14.79, "magnetic_order": "antiferromagnetic", "kind_of_order_is_decided_in_this_method": true, "net_moment_μB_per_formula_unit": 0.0, "formation_energy_with_spin_orbit_eV_per_atom": -0.337, "band_gap_with_spin_orbit_eV": 0.0, "states_at_fermi_level_with_spin_orbit_per_eV_per_atom": 0.98, "dimensions_of_bonding": 3, "is_polar": false, "nearest_neighbours_Å": {"Cr–Pt": 2.75, "Pt–Pt": 2.75, "Pt–Zn": 2.76}, "neighbours": {"Cr": "12 Pt (4 at 2.75 and 8 at 2.76 Å) [cuboctahedron]", "Pt1": "4 Zn at 2.76 Å and 8 Pt at 2.76 Å [cuboctahedron]", "Pt2": "8 Pt at 2.76 Å and 4 Cr at 2.76 Å [cuboctahedron]", "Pt3": "8 Pt (4 at 2.75 and 4 at 2.76 Å) and 4 Cr at 2.76 Å [cuboctahedron]", "Pt4": "2 Cr at 2.75 Å, 8 Pt (2 at 2.75 and 6 at 2.76 Å) and 2 Zn at 2.76 Å [cuboctahedron]", "Zn": "12 Pt at 2.76 Å [cuboctahedron]"}, "shortest_distances_of_other_pairs_Å": {"Cr–Zn": 3.89, "Cr–Cr": 3.9, "Zn–Zn": 3.9}, "lowest_mixture_of_other_formulas": [{"formula": "CrPt6Zn", "space_group": "P4/mmm", "share_of_atoms": 0.667, "formation_energy_eV_per_atom": -0.361, "structure_is_from": "OQMD"}, {"formula": "CrPt3", "space_group": "Pm-3m", "share_of_atoms": 0.333, "formation_energy_eV_per_atom": -0.334, "structure_is_from": "the Materials Project"}], "energy_above_that_mixture_meV_per_atom": -4}, "notes_on_the_results": {"notes": ["The relaxed crystal is itself among the listed phases, one from Alexandria.", "A non-collinear magnetic order, of which none was calculated, is likely to be lower.", "In its magnetic order, a distortion shifts atoms by up to 0.03 Å, which is averaged out in the structure that is given."]}, "run_times": {"relaxation_and_ground_state": ["The learned potential PET-OMat, first guess at the structure, which DFT may not use (12 atoms): 7 s on 4 vCPUs (Intel Xeon).", "Our DFT code, r²SCAN single point, 3 runs (12 atoms, spin-polarised): from 16 s (50 k-points) to 32 s (256 k-points, light settings) on 4 vCPUs (AMD EPYC), summing to 73 s.", "Our DFT code, r²SCAN single point, 15 runs (spin-polarised): from 16 s (24 atoms, 128 k-points, light settings) to 3.4 min (48 atoms, 192 k-points) on 16 vCPUs (AMD EPYC), summing to 10 min.", "Our DFT code, r²SCAN relaxation, 5 runs (spin-polarised): from 13 s (12 atoms, 200 k-points, 5 steps) to 4.8 min (48 atoms, 192 k-points, 4 steps) on 16 vCPUs (AMD EPYC), summing to 8.2 min.", "Our DFT code, r²SCAN single point with band energies (48 atoms, 192 k-points, bands at 84 k-points, spin-polarised): 4.1 min on 16 vCPUs (AMD EPYC).", "Our DFT code, r²SCAN single point with density of states (48 atoms, 24 k-points, 192-point k-mesh for the density of states, spin-polarised): 1.8 min on 16 vCPUs (AMD EPYC).", "Our DFT code, r²SCAN+SOC single point with density of states (48 atoms, 24 k-points, 192-point k-mesh for the density of states): 7.8 min on 16 vCPUs (AMD EPYC).", "Together these used 8.6 vCPU-hours."]}}